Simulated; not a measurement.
{"formula": "La2Pd3P4", "space_group": "P-4m2", "property": "electric field gradients and quadrupole couplings", "method": {"name": "r²SCAN", "program": "dft", "known_error": "In our tests on 74 crystals, 83 quadrupole couplings of various elements lay typically 10% from the measured ones, and within 25% four times in five, though small ones can be far off."}, "notes": ["The gradients are for atoms at rest. Vzz is the tensor's principal value of largest size. A coupling is the size of eQVzz/h, for the isotope's tabulated quadrupole moment Q (Stone, IAEA, INDC(NDS)-0833, 2021). A site's number counts its element's sites in the structure's order."], "caution": "Some of these results are doubtful; see the notes after them.", "values": {"sites": {"La": {"Vzz_1e21_V_per_m2": -2.39, "asymmetry": 0.95, "Vzz_axis": "at right angles to c", "isotope": "139La", "quadrupole_coupling_size_MHz": 11.9, "highest_NQR_line_MHz": 2.3}, "Pd1": {"Vzz_1e21_V_per_m2": null}, "Pd2": {"Vzz_1e21_V_per_m2": null}, "Pd3": {"Vzz_1e21_V_per_m2": null}, "P1": {"Vzz_1e21_V_per_m2": 7.55, "asymmetry": 0.42}, "P2": {"Vzz_1e21_V_per_m2": 5.38, "asymmetry": 0.35}}}, "structure": {"cell": {"a": 4.194, "c": 9.705}, "sites": [["La", "2g", 0, 0.5, 0.2657], ["Pd", "1a", 0, 0, 0], ["Pd", "1b", 0.5, 0.5, 0], ["Pd", "1c", 0.5, 0.5, 0.5], ["P", "2g", 0, 0.5, 0.635], ["P", "2g", 0, 0.5, 0.8645]], "relaxed_in": "r²SCAN", "starting_structure": "a calculated one, made by putting other elements into a structure from the Materials Project or the Crystallography Open Database and relaxing it with the learned potential PET-OMat"}, "ground_state": {"method": "r²SCAN", "program": "dft", "energy_above_hull_meV_per_atom": 9, "magnetic_order": "none"}, "notes_on_the_results": {"notes": ["In 10²¹ V/m², Vzz comes out as +1.33 (asymmetry 0.00) at Pd1, +1.08 (asymmetry 0.00) at Pd2 and +0.77 (asymmetry 0.00) at Pd3. That isn't given as a value, since it's what is left of large parts that cancel, on which our codes have disagreed.", "At P1 and P2, a coarser mesh of k-points may change the gradient by up to a quarter, or by 0.04 × 10²¹ V/m² where it is small.", "Where the asymmetry is near 1, Vzz's sign and axis say little."]}, "run_times": {"this_property": ["r²SCAN single point with electric field gradients (9 atoms, 2,352 k-points): 21 s on 16 vCPUs (AMD EPYC).", "r²SCAN single point with electric field gradients (9 atoms, 1,152 k-points): 36 s on 4 vCPUs (AMD EPYC).", "Together these used 8.0 vCPU-minutes."]}}